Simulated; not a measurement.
{"formula": "Dy8CoGa3", "space_group": "P6_3mc", "property": "band gap and magnetic moments under pressure", "method": {"name": "r²SCAN, from cells of slightly less and more volume with the shape and atoms relaxed, at 0 K", "program": "our DFT code", "known_error": "In our tests of r²SCAN on nine mostly stiff crystals without moments, the gap's dE/d ln V was on average 1.0 eV from the measured one and its dE/dP 7 meV per GPa, though a soft crystal's error per GPa can be many times that, and those tests say nothing of a magnet's slopes; none of those tests used our PAW files with 4f in the core."}, "notes": ["With 4f held in the core, the band edges are those of the other electrons, and the real crystal may have a 4f level between them.", "The remaining notes are on the crystal's structure and ground state.", "Dy is calculated as trivalent, with its 4f electrons held in the core, so their moment and levels are left out. Its PAW file is pslibrary's, regenerated with an added f projector that was set by agreement with VASP.", "r²SCAN can choose the wrong magnetic order, or give one to a crystal that really has none."], "caution": "Some of these results are doubtful; see the notes after them.", "values": {"gap_slope_with_pressure_meV_per_GPa": -10.0, "gap_slope_with_log_volume_eV": 0.57, "least_direct_gap_slope_with_log_volume_eV": 0.57, "log_moment_slope_with_log_volume": 14.8, "hydrostatic_bulk_modulus_GPa": 57.2}, "structure": {"cell": {"a": 9.947, "c": 6.905}, "sites": [["Dy", "2a", 0, 0, 0], ["Dy", "2b", "1/3", "2/3", 0.0984], ["Dy", "6c", 0.1725, 0.8275, 0.7796], ["Dy", "6c", 0.4631, 0.5369, 0.4794], ["Co", "2b", "1/3", "2/3", 0.7128], ["Ga", "6c", 0.1638, 0.8362, 0.2286]], "relaxed_in": "r²SCAN", "starting_structure": "a calculated one from the Materials Project"}, "ground_state": {"method": "r²SCAN", "program": "our DFT code", "energy_above_hull_meV_per_atom": 0, "band_gap_eV": 0.06, "magnetic_order_without_4f_moments": "antiferromagnetic"}, "notes_on_the_results": {"notes": ["With 1% less and more volume (steps of 0.01 in ln V), and the shape and atoms relaxed, in the same magnetic order, the pressure changes by +0.58 and −0.56 GPa, which is a bulk modulus of 57.2 GPa. Each 1% of volume changes a by 0.24% and c by 0.52%.", "The r²SCAN gap changes by −7 meV when squeezed and by +5 meV when stretched, so dE/d ln V is 0.57 eV and dE/dP is −10.0 meV per GPa.", "The gap stays direct, so the least direct gap has nearly the same slope.", "The integral of the spin density's size, which is 0.10 μB per atom, changes by −16.07% when squeezed and by +13.62% when stretched, so d ln m/d ln V is 14.84.", "A slope of under 1 eV in the volume is within the method's error, so even its sign is unsure.", "The remaining notes are on the crystal's structure and ground state.", "Calculated moments can open a gap as narrow as this crystal's in one that is really a metal, as r²SCAN's do in TaSe₂, though a real gap may also be wider."]}, "run_times": {"this_property": ["Our DFT code, r²SCAN relaxation in a fixed cell, 5 runs (48 atoms, 48 k-points, spin-polarised): from 1.8 min (1 step) to 5.8 min (5 steps) on 16 vCPUs (AMD EPYC), summing to 20 min.", "Our DFT code, r²SCAN single point with band energies, 3 runs (48 atoms, 48 k-points, bands at 25 k-points, spin-polarised): 2.5 to 3.2 min each on 16 vCPUs, summing to 8.7 min.", "Together these used 7.7 vCPU-hours."]}}